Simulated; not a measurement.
{"formula": "Zr(HPO4)2·H2O", "space_group": "P2_1/c", "property": "doping limits", "method": {"name": "r²SCAN+rVV10 supercells of the charged native defects, at one k-point, corrected for their size, and set against HSE06's band edges", "program": "VASP 6.6.1, with our DFT code for the band edges and the permittivity, and pydefect 0.10.1 for the correction", "known_error": "Where two crystals' limits differed by 0.75 eV or more, the one with the lower value had reached the higher measured carrier density in 26 of 26 p-type pairs, mostly against three oxides, and 36 of 47 n-type ones, and in wide gaps the limits can be too hopeful by 0.7 eV or more."}, "notes": ["A limit is the Fermi level at which the first of these native defects costs nothing, and says nothing of whether a dopant dissolves or is shallow.", "The remaining notes are on the crystal's structure and ground state.", "The gap in r²SCAN+rVV10 is typically 20 to 30% too narrow, by our tests."], "caution": "Some of these results are doubtful; see the notes after them.", "values": {"host_band_gap_eV": 6.83, "p_type_limit_above_valence_band_eV": null, "n_type_limit_below_conduction_band_eV": null, "growth_for_these_limits": "the best for each doping", "are_only_lower_bounds": true}, "structure": {"cell": {"a": 8.9, "b": 5.168, "c": 16.02, "beta": 111.43}, "sites": [["Zr", "4e", 0.24, 0.2455, 0.487], ["H", "4e", 0.1635, 0.0747, 0.2412], ["H", "4e", 0.2012, 0.6153, 0.2521], ["H", "4e", 0.3114, 0.7207, 0.831], ["H", "4e", 0.4251, 0.7374, 0.7307], ["P", "4e", -0.0044, 0.7452, 0.3827], ["P", "4e", 0.4718, 0.7393, 0.6067], ["O", "4e", 0.0504, 0.0251, 0.4017], ["O", "4e", 0.1025, 0.238, 0.2211], ["O", "4e", 0.1149, 0.1637, 0.0686], ["O", "4e", 0.1405, 0.5631, 0.406], ["O", "4e", 0.2642, 0.7258, 0.766], ["O", "4e", 0.3274, 0.5835, 0.0625], ["O", "4e", 0.3785, 0.1633, 0.4091], ["O", "4e", 0.4324, 0.038, 0.0723], ["O", "4e", 0.482, 0.2466, 0.7896]], "relaxed_in": "r²SCAN+rVV10", "starting_structure": "a calculated one from the Materials Project"}, "ground_state": {"method": "r²SCAN+rVV10", "program": "our DFT code", "energy_above_hull_meV_per_atom": 0, "magnetic_order": "none"}, "notes_on_the_results": {"notes": ["The perfect crystal gains by a distortion that a defect or a carrier set off in another calculation, so it is probably unstable at 0 K, and these numbers are for the undistorted form.", "The limits are from vacancies of Zr, H, P and O; the vacancy of a whole HPO₄ ion; interstitial Zr, H, P and O; the antisites O on Zr, O on H, O on P, Zr on O, H on O, P on O, P on Zr, P on H, Zr on P, H on Zr and H on P. Of the sites of H and O, only three each were calculated. Net charges are in brackets, with any spin. With its electrons paired, each is taken at its usual charges, or, if it has none, at growing charges of both signs, up to one that is too great for it, and beyond 4 only as far as its ions' full charges lead. Unpaired electrons are tried where one of those states has a level for them. A listed state needn't be the defect's stable one anywhere in the gap, and at a high charge may include carriers that the host traps beside it. No molecular ion was calculated as an interstitial. The supercell has 128 atoms, and its images lie 10.3 Å apart. There, at one mean-value k-point, away from Γ, VASP relaxed 161 defect structures with PBEsol, and then, with r²SCAN+rVV10, each defect's best at each charge that it held. A relaxation stops, often at its first step in the second functional, once it is predicted to gain under 4 meV more in the first or 8 meV in the second, and that gain is counted. One that runs out of steps may have up to 50 meV left. The size correction (after Kumagai and Oba) uses a static permittivity of 5.5 to 8.4 by axis.", "Aligned by the mean electrostatic potential, HSE06's valence-band top lies 0.84 eV below r²SCAN+rVV10's, and its conduction-band bottom 0.43 eV above r²SCAN+rVV10's, whose gap is 5.56 eV with the supercell's settings. HSE06 can make a gap this wide too narrow, and both limits too hopeful. In our tests the limits were up to 0.7 eV too hopeful in main-group oxides and nitrides, and the gaps fell shortest in salts, while those of titanates and a tantalate were about right. The chemical potentials are bounded by the crystal's competing phases, calculated in our DFT code with r²SCAN+rVV10 at 0 K, and by H₂ and O₂ at 1000 K and 1 bar, with free energies from CODATA and the NIST-JANAF tables. Any lower form of its own formula is ignored.", "p-type limit: not settled, since a calculation gave no energy for the HPO₄ vacancy (2+), interstitial Zr (4+), interstitial P (5+), P on Zr (+) and P on H (4+), which might pin first. The structures that did settle put it at 2.04 eV or more, counted from the valence-band top into the gap. With the Fermi level at that value, interstitial H (+) costs nothing. This is with chemical potentials, counted from the elements at 0 K, of −9.58 eV for Zr, −1.11 eV for H, −5.77 eV for P and −1.10 eV for O, in equilibrium with O₂ gas at 1000 K and 1 bar, solid ZrP₂O₇ (structure by analogy) and solid Zr₂O(PO₄)₂ from the Materials Project. The limit depends on how stable solid ZrP₂O₇ really is, for which only a predicted structure was used.", "In that growth, with the Fermi level at the valence-band top, the formation energies, in the order in which the donors would pin it, are −2.04 eV for interstitial H (+), 0.15 eV for H on O (+), 0.41 eV for O on H (+, spin 1), 6.10 eV for Zr on O (2+), 5.78 eV for P on O (+), 9.25 eV for O on P (+) and 9.98 eV for O on Zr (+, spin 1/2). For the O vacancy (2+), O on H (3+), a lower form of Zr on O (2+), Zr on O (4+), P on O (3+) and P on O (5+) there is only a rough estimate from PBEsol, by which each would pin the Fermi level later. Interstitial H (+) has 1 O at 0.99 Å, and one H atom has moved 1.0 Å away from it.", "n-type limit: not settled, since a calculation gave no energy for the P vacancy (5−), interstitial O (2−) and H on P (4−), which might pin first. The structures that did settle put it at 2.76 eV or more, counted from the conduction-band bottom into the gap. With the Fermi level at that value, the H vacancy (−) costs nothing. This is with chemical potentials, counted from the elements at 0 K, of −7.99 eV for Zr, −0.71 eV for H, −4.30 eV for P and −1.78 eV for O, in equilibrium with H₂ gas at 1000 K and 1 bar, solid H₂O from the Materials Project and solid Zr₂O(PO₄)₂ from the Materials Project.", "In that growth, with the Fermi level at the conduction-band bottom, the formation energies, in the order in which the acceptors would pin it, are −2.76 eV for the H vacancy (−), −5.30 eV for H on Zr (3−), −0.97 eV for H on Zr (2−, spin 1/2), 0.28 eV for O on H (−), 0.41 eV for interstitial H (−), 5.92 eV for P on O (3−), 5.87 eV for P on O (2−, spin 1/2), 4.08 eV for P on O (−) and 7.14 eV for O on P (−). Where a defect costs more at a greater charge, by these energies it never takes that charge with the Fermi level in the gap. For the Zr vacancy (4−), a lower form of interstitial H (−), O on P (3−), Zr on P (−) and a lower form of H on Zr (3−) there is only a rough estimate from PBEsol, by which each would pin the Fermi level later. Around the H vacancy (−), its nearest O (at first 0.97 Å away) moves about 0.3 Å outwards.", "O on Zr (2+), O on H (2+), O on P (3+), O on P (2+), Zr on O (6+) and P on O (7+) are left out, since each doesn't hold that charge here, and takes electrons from the valence band or from distant atoms. O on H (3−) is left out, since it doesn't hold that charge here, and gives electrons to the conduction band or to distant atoms. Zr on O (3+), Zr on O (+), P on O (2+), O on Zr (2−), O on Zr (4−), O on Zr (6−), O on H (2−), O on P (5−), O on P (7−), O on P (2−), Zr on O (2−) and Zr on O (4−) are left out, since each gave no energy, so a limit may in truth lie deeper in the gap. Whether a defect holds a charge was tested only in PBEsol or r²SCAN, so a state that is left out might be held with the Fermi level between r²SCAN's band edge and HSE06's. One of the runs for each of O on Zr (2+), O on H (3+), O on P (+), O on P (3+), Zr on O (2+), Zr on O (4+), Zr on O (6+), P on O (3+), P on O (5+), P on O (7+), O on H (−), O on H (3−), O on P (3−) and P on O (3−) gave no usable energy, so a cheaper form may have been missed.", "The remaining notes are on the crystal's structure and ground state.", "Learned potentials relaxed some other structures of this formula and put them higher, and DFT didn't calculate them, so one may still be lower."]}, "run_times": {"this_property": ["Our DFT code, r²SCAN single point, 2 runs (64 atoms): 8 s (18 k-points) and 14 s (60 k-points) on 16 vCPUs (AMD EPYC).", "Our DFT code, r²SCAN single point with band energies, 3 runs (64 atoms): from 18 s (32 k-points, bands at 4 k-points) to 28 s (18 k-points, bands at 43 k-points) on 16 vCPUs, summing to 67 s.", "Our DFT code, HSE06 single point with band energies (64 atoms, 8 k-points, bands at 1 k-point): 7.8 min on 16 vCPUs (Intel Xeon).", "Our DFT code, r²SCAN DFPT Γ-point phonons, permittivity and Born charges with their ground state (64 atoms, 18 k-points, further k-points of its own for the field's response): 2.4 min on 16 vCPUs (AMD EPYC).", "pydefect, finite-size charge corrections, 105 runs: 2 to 4 s each on 4 vCPUs, summing to 4.8 min.", "Its runs, timed or not, include those on the perfect crystal, and any on an element, but not those behind its hull of competing phases."]}}